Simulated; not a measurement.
{"formula": "BP", "space_group": "F-43m", "property": "relaxed structure and ground state", "method": {"name": "rVV10", "program": "VASP 6.6.1", "in_general": "The crystal is relaxed with density functional theory in VASP, a plane-wave PAW code, using rVV10, a nonlocal van der Waals functional, with spin. DFT starts from a learned potential's guess (PET-MAD or PET-OMat) where that lies near the starting structure, and from the starting structure too where the guess goes far. A few collinear magnetic orders are tried wherever a moment survives, and the relaxation keeps the starting symmetry unless such an order lowers it. All this is at 0 K, for perfectly ordered crystals, without zero-point energy, spin–orbit coupling or a Hubbard U. VASP gives the energies, forces and stresses, and our own optimiser moves the atoms and the cell, with the stress corrected for the finite cutoff."}, "structure": {"cell": {"a": 4.566}, "sites": [["B", "4a", 0, 0, 0], ["P", "4c", 0.25, 0.25, 0.25]], "relaxed_in": "rVV10", "starting_structure": "a measured one from the Crystallography Open Database", "before_relaxation": {"space_group": "F-43m", "cell": {"a": 4.55}, "sites": [["B", "4a", 0, 0, 0], ["P", "4c", 0.25, 0.25, 0.25]]}}, "values": {"volume_Å3_per_atom": 11.9, "density_g_per_cm3": 2.92, "formation_energy_eV_per_atom": -0.426, "band_gap_eV": 1.4, "least_direct_gap_eV": 3.46, "magnetic_order": "none"}, "measured": ["Measured at an unlisted temperature: a = 4.538 Å (Wyckoff, Crystal Structures, volume 1, 1963; COD 9008835). The relaxed volume is 1.9% larger.", "The calculation began from the structure of COD 1541726 (Nature (London) 179, 1075, 1957)."], "notes_on_the_results": {"notes": ["Relaxed BP: space group F-43m, 2 atoms in the primitive cell, 11.90 Å³ per atom, 2.92 g/cm³", "Neighbours: B has 4 P at 1.98 Å. P has 4 B at 1.98 Å.", "Formation energy: −0.426 eV per atom, from α-rhombohedral B (space group R-3m) and black P (space group Cmce; measured enthalpies start from red P or else from white P, which lies higher).", "Magnetism: no moments survive from a start with parallel spins.", "Band gap (rVV10): 1.40 eV, indirect, from Γ to a point near k = (0.82, 0, 0). The least direct gap is 3.46 eV, at Γ. Here k is in the reciprocal axes of the conventional cell."]}, "run_times": {"this_calculation": ["VASP, rVV10 single point, 2 runs (2 atoms): 5 s (9×9×9 k-mesh) and 6 s (6×6×6 k-mesh, spin-polarised, light settings) on 16 vCPUs (AMD EPYC).", "The learned potential PET-OMat, finite-difference Hessian to precondition DFT's relaxation (2 atoms): 8 s on 4 vCPUs (AMD EPYC).", "VASP, rVV10 relaxation (2 atoms, 6×6×6 k-mesh, 3 steps): 10 s on 16 vCPUs (AMD EPYC).", "VASP, rVV10 single point with band energies (2 atoms, 7×7×7 k-mesh, bands at 105 k-points): 14 s on 16 vCPUs (Intel Xeon).", "Together these used 9.9 vCPU-minutes."]}}